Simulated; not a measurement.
{"formula": "PtSi", "space_group": "Pnma", "property": "relaxed structure and ground state", "method": {"name": "LDA", "program": "dft", "in_general": "The crystal is relaxed with density functional theory in a plane-wave PAW code, using LDA, the local density approximation, with spin. DFT starts from a learned potential's guess (PET-MAD or PET-OMat) where that lies near the starting structure, and from the starting structure too where the guess goes far. A few collinear magnetic orders are tried wherever a moment survives, and the relaxation keeps the starting symmetry unless such an order lowers it. All this is at 0 K, for perfectly ordered crystals, without zero-point energy, spin–orbit coupling, a Hubbard U or long-range dispersion forces.", "caveats": ["Its PAW files were made for PBE, and in tests two programs' LDA formation energies typically differed by 0.01 eV per atom, and by 0.02 in oxides."]}, "structure": {"cell": {"a": 5.547, "b": 3.594, "c": 5.877}, "sites": [["Pt", "4c", 0.0028, 0.25, 0.1921], ["Si", "4c", 0.3219, 0.25, 0.9151]], "relaxed_in": "LDA", "starting_structure": "a measured one from the Crystallography Open Database", "before_relaxation": {"space_group": "Pnma", "cell": {"a": 5.577, "b": 3.587, "c": 5.916}, "sites": [["Pt", "4c", 0.0044, 0.25, 0.1922], ["Si", "4c", 0.323, 0.25, 0.917]]}}, "values": {"volume_Å3_per_atom": 14.65, "density_g_per_cm3": 12.65, "formation_energy_eV_per_atom": -0.741, "band_gap_eV": 0.0, "magnetic_order": "none"}, "measured": ["Measured at an unlisted temperature: a = 5.577 Å, b = 3.587 Å and c = 5.916 Å (Graeber et al., Acta Crystallographica B 29, 1991, 1973; COD 2106969). The relaxed volume is 1.0% smaller. In the measured cell, the relaxed fractional coordinates put every atom within 0.02 Å of its measured place."], "notes_on_the_results": {"notes": ["Relaxed PtSi: space group Pnma, 8 atoms in the primitive cell, 14.65 Å³ per atom, 12.65 g/cm³", "Neighbours: Pt has 6 Si at 2.40 to 2.62 Å and 4 Pt (2 at 2.86 and 2 at 2.89 Å). Si has 6 Pt at 2.40 to 2.62 Å and 2 Si at 2.85 Å.", "Formation energy: −0.741 eV per atom, from fcc Pt (space group Fm-3m) and Si (space group Fd-3m).", "Magnetism: no moments. No lower state came from starting with parallel spins.", "Band gap (LDA): none, so it is a metal. Its electrons could fill whole bands, but these overlap the next by at least 1.62 eV. The density of states at the Fermi level, averaged over about 0.1 eV, is 0.23 per eV per atom."]}, "run_times": {"this_calculation": ["LDA single point, 5 runs (8 atoms): from 5 s (90 k-points, spin-polarised) to 10 s (720 k-points) on 4 vCPUs (Intel Xeon), summing to 38 s.", "LDA relaxation (8 atoms, 320 k-points, 7 steps): 14 s on 4 vCPUs (Intel Xeon).", "LDA relaxation (8 atoms, 720 k-points, 5 steps): 10 s on 16 vCPUs (Intel Xeon).", "LDA single point with band energies (8 atoms, 400 k-points, bands at 307 k-points): 18 s on 4 vCPUs (Intel Xeon).", "Together these used 7.3 vCPU-minutes."]}}